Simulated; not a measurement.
{"formula": "YSb2", "space_group": "Pnma", "property": "electric field gradients and quadrupole couplings", "method": {"name": "r²SCAN+rVV10", "program": "dft", "known_error": "In our tests on 74 crystals, 83 quadrupole couplings of various elements lay typically 10% from the measured ones, and within 25% four times in five, though small ones can be far off."}, "notes": ["The gradients are for atoms at rest. Vzz is the tensor's principal value of largest size. A coupling is the size of eQVzz/h, for the isotope's tabulated quadrupole moment Q (Stone, IAEA, INDC(NDS)-0833, 2021). A site's number counts its element's sites in the structure's order.", "Spin–orbit coupling is left out, which can move the gradients at and beside Sb. In our tests it moved some heavy elements' by next to nothing, and Bi's in Bi₂Se₃ by over half."], "caution": "Some of these results are doubtful; see the notes after them.", "values": {"sites": {"Y": {"Vzz_1e21_V_per_m2": 1.26, "asymmetry": 0.17}, "Sb1": {"Vzz_1e21_V_per_m2": 23.4, "asymmetry": 0.96, "Vzz_axis": "at 42° to its shortest bond (to Sb)", "isotope": "121Sb", "quadrupole_coupling_size_MHz": 307, "highest_NQR_line_MHz": 81.8}, "Sb2": {"Vzz_1e21_V_per_m2": -39.7, "asymmetry": 0.07, "Vzz_axis": "at 90° to its shortest bond (to Sb)", "isotope": "121Sb", "quadrupole_coupling_size_MHz": 521, "highest_NQR_line_MHz": 156}}}, "structure": {"cell": {"a": 7.545, "b": 4.098, "c": 10.587}, "sites": [["Y", "4c", 0.2199, 0.25, 0.1518], ["Sb", "4c", 0.1031, 0.25, 0.84], ["Sb", "4c", 0.1283, 0.25, 0.4482]], "relaxed_in": "r²SCAN+rVV10", "starting_structure": "a calculated one from the Alexandria database"}, "ground_state": {"method": "r²SCAN+rVV10", "program": "dft", "energy_above_hull_meV_per_atom": 59, "magnetic_order": "none"}, "notes_on_the_results": {"notes": ["By Löwdin's projections, Sb1's p orbital along the axis of Vzz holds 1.07 electrons, and the two across it 1.29 each on average; Sb2's p orbital along the axis of Vzz holds 1.40 electrons, and the two across it 0.99 each on average. These counts move charge from anions to cations, so they compare only between sites with like neighbours, and to about 0.03 electron. In our tests such counts followed large changes of a gradient, but not always those of about 10%.", "At Y, a coarser mesh of k-points may change the gradient by up to a quarter, or by 0.04 × 10²¹ V/m² where it is small.", "Where the asymmetry is near 1, Vzz's sign and axis say little.", "The remaining notes are on the crystal's structure and ground state.", "Another structure of this formula, one built by analogy with a form of TbSb₂, in space group Cmce, lies 13 meV per atom below the crystal."]}, "run_times": {"this_property": ["r²SCAN+rVV10 single point with electric field gradients, 2 runs (12 atoms): 17 s (270 k-points) and 26 s (560 k-points) on 16 vCPUs (Intel Xeon).", "r²SCAN+rVV10 single point (12 atoms, 270 k-points): 23 s on 16 vCPUs (Intel Xeon).", "Together these used 18 vCPU-minutes."]}}